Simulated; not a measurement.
{"formula": "SrPtGa6", "space_group": "P4/mmm", "property": "optical response and colour of a metal", "method": {"name": "r²SCAN", "program": "dft", "known_error": "In our tests on 21 metals, its reflectance near 633 nm missed the measured one by 4 percentage points in the median, but by 19 to 28 in copper, TiN and AuAl₂, and in an earlier test by 38 in VN."}, "notes": ["The spectrum is that of independent particles, without local fields or spin–orbit coupling. The free electrons' damping isn't calculated, but taken as 0.1 eV. The transitions between bands are smeared by 0.1 eV, and their lifetimes, which would smooth peaks and dips, are left out.", "A reflectance is a flat surface's at normal incidence, and the colour is that of its mirror reflection in daylight. They and ε are means over polarisations. The film is free-standing and has that mean ε, and the sunlight is AM1.5G. The sphere is far smaller than the wavelength, and a value for a range is a mean over photon energy.", "The lowest plasmon is taken as the first energy at which ε₁ rises through zero with an ε₂ under 2, or under 5 if that zero is sharp. The strongest peak of energy loss can lie far higher. Over 8 eV ε₁ often grazes zero, so the plasmon can be many eV wide, and another zero could have counted. Its energy hasn't been tested against measurement."], "structure": {"cell": {"a": 4.375, "c": 8.112}, "sites": [["Sr", "1a", 0, 0, 0], ["Pt", "1b", 0, 0, 0.5], ["Ga", "2h", 0.5, 0.5, 0.1528], ["Ga", "4i", 0, 0.5, 0.3311]], "relaxed_in": "r²SCAN", "starting_structure": "a calculated one from the Open Quantum Materials Database"}, "values": {"unscreened_plasma_energy_of_free_electrons_eV": 5.38, "least_unscreened_plasma_energy_over_polarisations_eV": 3.65, "polarisation_of_plasmon_and_onset": "across c", "lowest_plasmon_eV": 13.68, "interband_onset_eV": null, "reflectance_percent": {"450 nm": 54, "550 nm": 54, "633 nm": 58, "650 nm": 59}, "permittivity_at_633_nm": {"ε1": -5.1, "ε2": 19}, "interband_ε2": {"0.5 eV": 65, "0.75 eV": 50, "1 eV": 37, "1.25 eV": 26, "1.5 eV": 19, "2 eV": 18, "3 eV": 15, "5 eV": 6.9}, "plasmonic_quality_−ε1/ε2_at_633_nm": 0.27, "colour_CIELAB": {"L*": 79, "a*": 1, "b*": 0, "C*": 1}, "sunlight_absorbed_by_an_opaque_piece_percent": 36, "daylight_through_a_10_nm_film_percent": 25, "width_of_hyperbolic_range_eV": 0.0, "absorption_of_a_small_sphere_in_water_um2_per_um3": {"400 to 700 nm": 15, "700 to 1350 nm": 5.2}, "mean_interband_ε2_from_800_to_2500_nm": 37}, "ground_state": {"method": "r²SCAN", "program": "dft", "energy_above_hull_meV_per_atom": 0, "magnetic_order": "none"}, "notes_on_the_results": {"notes": ["The free electrons' plasma energy is 5.38 eV (6.1 across c and 3.6 along c). The plasmon is given for light polarised across c, where the crystal conducts best. With the transitions between bands, the lowest plasmon lies at 13.68 eV, where that polarisation's ε₁ rises through zero and ε₂, with the free electrons' part, is 0.47.", "For light polarised across c, the ε₂ of the transitions between bands is already over 1 at 0.3 eV, the lowest energy that is looked at, so no onset is given. A clear window, in which it stays under 1 just above the plasmon, is looked for only where the plasmon lies under 5 eV.", "At 633 nm, by axis, ε is −6.4 + 22i across c and −2.7 + 12i along c. Depending on the polarisation, it reflects 61% across c and 50% along c, a contrast of 11 points.", "The absorption of a small sphere of it in water has no strong, clear peak between 0.5 and 5 eV, but rises to 74 μm² per μm³ by 5 eV. The sphere's plasmon needs ε₁ near −3.5 and a small ε₂.", "From 2.08 eV to 3.36 eV, ε₁ is negative for one polarisation and positive for another, and that is the widest of several such stretches. But to count as hyperbolic it has to be larger in size than ε₂ in both, and no such range is 0.05 eV wide. Within that stretch it comes nearest at 2.82 eV, where ε is −6.3 + 15i across c and 6.8 + 16i along c."]}, "run_times": {"this_property": ["r²SCAN single point with independent-particle optics (8 atoms, 384 k-points, 56 empty bands): 12 min on 4 vCPUs (AMD EPYC)."]}}